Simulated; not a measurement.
{"formula": "MgIn", "space_group": "P4/mmm", "property": "surface energy and work function", "of": {"face": "(1 0 0)", "terminations": ["Mg, with In at 1.61 Å beneath it as cut", "In, with Mg at 1.61 Å beneath it as cut"]}, "method": {"name": "r²SCAN on a slab", "program": "dft", "known_error": "In our r²SCAN tests, work functions were 0.2 eV too low on average and up to 0.7 (37 faces of 16 crystals), and five elements' mean surface energies within 21% of measurement; compounds' are untested."}, "notes": ["The surface stress is rough: in our test on one face of a metal, it went from 0.8 to 1.9 N/m with the mesh and the thickness.", "The cut breaks 28.4 Mg–In (3.16 Å), 7.1 In–In (3.22 Å) and 7.1 Mg–Mg (3.22 Å) bonds per nm², for the two new faces together.", "The slab's two sides differ, so its energy and stress are their means, and any pair of numbers is in the order of the terminations.", "The slab is bare and stoichiometric. A learned potential (PET-OMat) chose its cut and starting positions, from which r²SCAN relaxed it, with its middle held. A reconstruction may have been missed, and no other thickness was tried."], "structure": {"cell": {"a": 3.218, "c": 4.38}, "sites": [["Mg", "1a", 0, 0, 0], ["In", "1d", 0.5, 0.5, 0.5]], "relaxed_in": "r²SCAN", "starting_structure": "a measured one from the Crystallography Open Database", "slab": {"atoms": 10, "thickness_A": 16.1, "surface_cell": {"a": 3.22, "b": 4.38, "gamma": 90.0}}}, "values": {"mean_surface_energy_J_per_m2": 0.69, "work_function_eV": [3.57, 4.07], "mean_tensile_surface_stress_averaged_over_directions_N_per_m": 0.8, "outer_atoms_move_out_from_slab_middle_A": [{"Mg": -0.13}, {"In": -0.04}]}, "ground_state": {"method": "r²SCAN", "program": "dft", "energy_above_hull_meV_per_atom": 0, "magnetic_order": "none"}, "notes_on_the_results": {"notes": ["Another cut of this face gives 0.63 J/m².", "Another cut of this face gives 0.65 J/m²."]}, "run_times": {"this_property": ["The learned potential PET-OMat, first guess at the structure, which DFT may not use (2 atoms): 7 s on 4 vCPUs (Intel Xeon).", "The learned potential PET-OMat, screening and relaxations of candidate slabs, 3 runs (at most 112 atoms): from 12 s (1 face) to 42 s (12 faces) on 16 vCPUs (Intel Xeon), summing to 68 s.", "r²SCAN relaxation in a fixed cell, 5 runs (cell with vacuum): from 11 s (12 atoms, 84 k-points, 4 steps) to 22 s (20 atoms, 60 k-points, 5 steps) on 16 vCPUs (AMD EPYC), summing to 85 s.", "r²SCAN relaxation in a fixed cell (8 atoms, 144 k-points, cell with vacuum, 4 steps): 24 s on 4 vCPUs (AMD EPYC).", "r²SCAN single point, 4 runs (cell with vacuum): from 11 s (12 atoms, 170 k-points) to 26 s (20 atoms, 119 k-points) on 16 vCPUs (AMD EPYC), summing to 73 s.", "r²SCAN single point, 7 runs: from 8 s (2 atoms, 4,335 k-points) to 44 s (10 atoms, 221 k-points, cell with vacuum) on 4 vCPUs (AMD EPYC), summing to 2.6 min.", "Together these used 73 vCPU-minutes.", "These runs were for 6 cuts of its faces together."]}}